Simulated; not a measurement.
{"formula": "BaScPd2", "space_group": "P4/mmm", "property": "orbital make-up of the electronic states", "method": {"name": "r²SCAN, with Löwdin's projections of the states", "program": "our DFT code", "known_error": "In our tests on 61 crystals, our DFT code and VASP agreed within 0.05 eV on a centre and 1 point on a share nine times in ten, but another choice of orbitals often changes a share by 10 to 60% of itself, and typically moves a centre by 0.1 eV, or by 0.3 for an early metal's d and 0.7 for a metal's p."}, "notes": ["Our DFT code projects the states on free atoms' orbitals, made orthogonal by Löwdin's method, and our own script averages over energy, so counts and shares are approximate.", "A shell's centre is the mean energy of the middle 80% of its filled states, over all its element's atoms, and its marks are the means around their 10% and 90% points. Its count includes its share of the bonds, so a formally empty shell has one too.", "Energies are from the Fermi level, and states are counted down to −12 eV, or −17 for Ba 5p and Sc 3d. A shell may have gaps between its marks, so its centre is a mean and needn't be a level. Weight in a distant band can pull a mark far out, and the centre too.", "Densities of states are of both spins, and are converged to about 5%, except beside narrow peaks and in dips. Those at the Fermi level are averaged over about 0.1 eV, so beside a steep edge they take in its tail.", "The rest of the states lies in shells that aren't named, such as most elements' outer s, or in no orbital, as between the atoms. Most metals' empty p shells aren't projected on, so their neighbours' counts and shares take in part of that weight.", "The empty d shell of Ba is projected on for the shares, and not for the counts.", "The d shells of Ba and Sc are wide enough to take in part of the neighbours' states, so their weight in the filled states and at the Fermi level can be too high.", "These states are calculated without spin–orbit coupling, which would split Ba 5p."], "values": {"filled_shells": {"Ba 5p": {"electrons_per_atom": 5.9, "centre_eV": -14.06, "lower_mark_eV": -15.0, "upper_mark_eV": -13.3}, "Sc 3d": {"electrons_per_atom": 1.7, "centre_eV": -2.49, "lower_mark_eV": -4.1, "upper_mark_eV": -0.3}, "Pd 4d": {"electrons_per_atom": 9.5, "centre_eV": -3.19, "lower_mark_eV": -4.1, "upper_mark_eV": -2.2}}, "states_at_the_fermi_level_per_eV_per_atom": 0.46, "mean_states_per_eV_per_atom_in_ranges_from_the_fermi_level": {"−1.5 to 0 eV": 0.49, "−0.3 to 0 eV": 0.42, "0 to 0.3 eV": 0.65, "0 to 1.5 eV": 0.9}, "shares_at_the_fermi_level_percent": {"Sc 3d": 35, "Ba 5d": 29, "Pd 4d": 11, "the rest": 25}, "states_at_the_fermi_level_per_eV_per_atom_of_its_element": {"Ba 5d": 0.53, "Sc 3d": 0.65, "Pd 4d": 0.098}}, "structure": {"cell": {"a": 3.468, "c": 7.522}, "sites": [["Ba", "1a", 0, 0, 0], ["Sc", "1b", 0, 0, 0.5], ["Pd", "2h", 0.5, 0.5, 0.3112]], "relaxed_in": "r²SCAN", "starting_structure": "a calculated one from the Alexandria database"}, "ground_state": {"method": "r²SCAN", "program": "our DFT code", "energy_above_hull_meV_per_atom": 80, "magnetic_order": "none"}, "notes_on_the_results": {"notes": ["Within 1.5 eV of the Fermi level the density of states, per eV and atom and averaged over about 0.1 eV, is highest (1.63) at the upper end of that range. Within 1.5 eV of the Fermi level it is lowest (0.22) at −0.65 eV."]}, "run_times": {"this_property": ["Our DFT code, r²SCAN single point with density of states, 2 runs (4 atoms, 500 k-points, 3,249-point k-mesh for the density of states): 13 to 24 s each on 4 vCPUs (AMD EPYC).", "Of these, the runs added for the analysis of the shells (methods run: r²SCAN) used 52 vCPU-seconds.", "Of these, the runs added for the analysis of the Fermi level (methods run: r²SCAN) used 96 vCPU-seconds.", "A calculation may also rest on runs that weren't added for it."]}}